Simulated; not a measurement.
{"formula": "MnF6", "space_group": "P-1", "property": "magnetic ground state among collinear orders", "method": {"name": "r²SCAN+U+rVV10 (U = 1.7 eV on Mn)", "program": "dft", "known_error": "On oxides and halides with a U in our tests, it told rightly whether a magnet has a net moment or is an antiferromagnet in 158 of 184, missed measured ordered moments by 0.3 μB on average, and gave an order to 10 of 11 that really have none. Its competing phases and elements may have used any of our builds. Put on one zero, their energies agreed within 0.13 meV per atom in nine of ten, but about one magnetic run in fifty ended in another state."}, "notes": ["The moments are spins alone, and a site's is that within a sphere whose radius is about 0.4 of its atom's shortest bond.", "A label such as F3 counts that element's sites, in the structure's order.", "In our tests on five chlorides and bromides, the gap in r²SCAN with a U was up to 1.5 eV too narrow. We have tested no fluoride, whose gap may be several eV too narrow.", "With a U, an order of the d orbitals can distort a crystal far more than it really does."], "caution": "Some of these results are doubtful; see the notes after them.", "values": {"magnetic_order": "ferromagnetic", "kind_of_order_is_decided_in_this_method": true, "net_moment_μB_per_formula_unit": 1.0, "magnetisation_T": 0.14, "site_moments_μB": {"Mn": 1.8, "F3": -0.45, "F1": -0.03, "F2": -0.04}, "list_of_orders": [{"order": "parallel spins (a net 1.0 μB per formula unit)", "energy_meV_per_magnetic_atom": 0}, {"order": "spins opposed in none of the Mn–Mn pairs at 4.62 Å, none at 4.68 Å and half at 4.85 Å", "energy_meV_per_magnetic_atom": 4.3}, {"order": "spins opposed in none of the Mn–Mn pairs at 4.62 Å, none at 4.68 Å and all at 4.85 Å", "energy_meV_per_magnetic_atom": 8.4}, {"order": "spins opposed in none of the Mn–Mn pairs at 4.62 Å, all at 4.68 Å and none at 4.85 Å", "energy_meV_per_magnetic_atom": 9.6}, {"order": "spins opposed in all of the Mn–Mn pairs at 4.62 Å, all at 4.68 Å and none at 4.85 Å, with other directions of the spins on F (a net 1.0 μB per formula unit)", "energy_meV_per_magnetic_atom": 32}]}, "structure": {"cell": {"a": 4.619, "b": 4.68, "c": 4.854, "alpha": 105.34, "beta": 98.07, "gamma": 119.27}, "sites": [["Mn", "1a", 0, 0, 0], ["F", "2i", 0.1454, 0.397, 0.2848], ["F", "2i", 0.1878, 0.2268, 0.7789], ["F", "2i", 0.4094, 0.0393, 0.1648]], "relaxed_in": "r²SCAN+U+rVV10 (U = 1.7 eV on Mn)", "starting_structure": "a calculated one, made by putting other elements into a structure from the Materials Project or the Crystallography Open Database and relaxing it with the learned potential PET-OMat"}, "ground_state": {"method": "r²SCAN+U+rVV10", "program": "dft", "energy_above_hull_meV_per_atom": 136}, "notes_on_the_results": {"notes": ["By their coarse meshes of k-points, the list's energies can be several meV off.", "The crystal's relaxation moved far from the starting structure.", "The crystal's relaxation began in space group R-3 with 7 atoms in the primitive cell, and didn't keep that symmetry.", "This is the lowest state found from 35 collinear starts. The list's distances and energies, per Mn, are from rougher runs with fewer k-points, on one structure close to the final one. With the two compared states relaxed and with the full k-points, the best other state lies 4.0 meV per Mn higher. In the list, each spin on F was started as it lies to its nearest metal spin in this state, unless it has other directions. Spins are parallel on the metal atoms, but some on F are opposed to them, so it's in effect a ferrimagnet. The list leaves out further states, from +14.8 up.", "The electrons with a U may settle in several states, and this is the lowest that a search found in this cell. The orbitals with a U have less symmetry than the starting structure, and the atoms were free to follow."]}}